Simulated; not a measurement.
{"series": "Core levels after adsorption of Hf(NEtMe)4 on bare silicides and aluminides", "what_changes": "the compound", "about": "These values are gathered from the members' own records, and the series may have further members that aren't given here. A pair of members is compared in the methods that have both. The methods disagree on it if two put it in opposite orders, each by more than any stated margin, and it's otherwise too close to tell if one is within that margin. Signs are counted likewise. A percentage is null where the mean size is within the margin. Agreement between methods doesn't show that they're right.", "quantities": [{"quantity": "Hf 4f7/2 binding energy from the Fermi level, in eV", "methods_and_checks": ["Plane-wave PAW DFT in VASP 6.6.1, as the difference of total energies with and without a core hole, corrected on a surface for the hole's periodic images. Each functional takes the same structure, which r²SCAN+rVV10 in our DFT code relaxed, mostly from a learned potential's proposal. Each element's binding energies are tied to one measured line, so the functionals' agreement on their size shows little, and it's their changes between members that test them. The runs have a frozen core, and on our test molecules r²SCAN's 2p shifts of Al, Si, P and S were on average 6 to 7% larger than all-electron PySCF's, by up to 0.6 eV, and some metals' were off by as large a share or more. A small shift whose initial- and final-state parts nearly cancel can be off by a larger one. A member with unlike atoms of an element gives the sort that its note names. Unless the quantity names an element, that atom can be of another element from one member to the next, as the one that binds comes first. Outside metals each face has its own zero, its vacuum level, so a change of binding energy between faces includes that of their potentials, and spectra wouldn't show it as it stands. Members can differ in their site and coverage, and their own records have the known errors."], "members": [{"member": "bare C54-TiSi₂(001)", "note": "4f7/2 of Hf in Hf(NEtMe)4, bonded to 4 N, and to 2 Si of the surface; its sort is unchecked against measurements", "r²SCAN": 15.3, "RPBE": 15.17, "PBEsol": 15.05}, {"member": "bare CoSi₂(111), ending in a Si–Co–Si trilayer", "note": "4f7/2 of Hf in Hf(NEtMe)4, bonded to 4 N, and to 3 Co of the surface; its sort is unchecked against measurements", "r²SCAN": 15.86, "RPBE": 15.75, "PBEsol": 15.65}, {"member": "bare NiSi(010), in the setting Pnma, whose b is the shortest axis", "note": "4f7/2 of Hf in Hf(NEtMe)4, bonded to 4 N; its own record has a doubt; its sort is unchecked against measurements", "r²SCAN": 16.41, "RPBE": 16.23, "PBEsol": 16.11}], "agreement": {"margin": 0.1, "all methods": {"on_each_member's_sign": {"agree": 3, "disagree": 0}, "on_each_pair's_order": {"agree": 3, "disagree": 0}}, "RPBE against r²SCAN": {"on_each_member's_sign": {"agree": 3, "disagree": 0}, "on_each_pair's_order": {"agree": 3, "disagree": 0}, "mean_difference": -0.14, "mean_absolute_difference_as_percent_of_the_mean_size": 0.9, "mean_absolute_difference_in_changes_between_members_as_percent_of_their_mean_size": 6.3}, "PBEsol against r²SCAN": {"on_each_member's_sign": {"agree": 3, "disagree": 0}, "on_each_pair's_order": {"agree": 3, "disagree": 0}, "mean_difference": -0.253, "mean_absolute_difference_as_percent_of_the_mean_size": 1.6, "mean_absolute_difference_in_changes_between_members_as_percent_of_their_mean_size": 8.1}}}, {"quantity": "shift from free Hf(NEtMe)4's Hf bonded to 4 N, in eV", "methods_and_checks": ["Plane-wave PAW DFT in VASP 6.6.1, as the difference of total energies with and without a core hole, corrected on a surface for the hole's periodic images. Each functional takes the same structure, which r²SCAN+rVV10 in our DFT code relaxed, mostly from a learned potential's proposal. Each element's binding energies are tied to one measured line, so the functionals' agreement on their size shows little, and it's their changes between members that test them. The runs have a frozen core, and on our test molecules r²SCAN's 2p shifts of Al, Si, P and S were on average 6 to 7% larger than all-electron PySCF's, by up to 0.6 eV, and some metals' were off by as large a share or more. A small shift whose initial- and final-state parts nearly cancel can be off by a larger one. A member with unlike atoms of an element gives the sort that its note names. Unless the quantity names an element, that atom can be of another element from one member to the next, as the one that binds comes first. Outside metals each face has its own zero, its vacuum level, so a change of binding energy between faces includes that of their potentials, and spectra wouldn't show it as it stands. Members can differ in their site and coverage, and their own records have the known errors."], "members": [{"member": "bare C54-TiSi₂(001)", "note": "4f7/2 of Hf in Hf(NEtMe)4, bonded to 4 N, and to 2 Si of the surface; counted from free Hf(NEtMe)4's Hf bonded to 4 N; its sort is unchecked against measurements", "r²SCAN": -1.07, "RPBE": -1.11, "PBEsol": -0.97}, {"member": "bare CoSi₂(111), ending in a Si–Co–Si trilayer", "note": "4f7/2 of Hf in Hf(NEtMe)4, bonded to 4 N, and to 3 Co of the surface; counted from free Hf(NEtMe)4's Hf bonded to 4 N; its sort is unchecked against measurements", "r²SCAN": 1.01, "RPBE": 0.86, "PBEsol": 0.99}, {"member": "bare NiSi(010), in the setting Pnma, whose b is the shortest axis", "note": "4f7/2 of Hf in Hf(NEtMe)4, bonded to 4 N; counted from free Hf(NEtMe)4's Hf bonded to 4 N; its own record has a doubt; its sort is unchecked against measurements", "r²SCAN": 0.99, "RPBE": 0.83, "PBEsol": 0.98}], "agreement": {"margin": 0.1, "all methods": {"on_each_member's_sign": {"agree": 3, "disagree": 0}, "on_each_pair's_order": {"agree": 2, "disagree": 0, "too_close_to_tell": 1}}, "RPBE against r²SCAN": {"on_each_member's_sign": {"agree": 3, "disagree": 0}, "on_each_pair's_order": {"agree": 2, "disagree": 0, "too_close_to_tell": 1}, "mean_difference": -0.117, "mean_absolute_difference_as_percent_of_the_mean_size": 11.4, "mean_absolute_difference_in_changes_between_members_as_percent_of_their_mean_size": 5.8}, "PBEsol against r²SCAN": {"on_each_member's_sign": {"agree": 3, "disagree": 0}, "on_each_pair's_order": {"agree": 2, "disagree": 0, "too_close_to_tell": 1}, "mean_difference": 0.0233, "mean_absolute_difference_as_percent_of_the_mean_size": 4.2, "mean_absolute_difference_in_changes_between_members_as_percent_of_their_mean_size": 5.8}}}, {"quantity": "N 1s binding energy from the Fermi level, in eV", "methods_and_checks": ["Plane-wave PAW DFT in VASP 6.6.1, as the difference of total energies with and without a core hole, corrected on a surface for the hole's periodic images. Each functional takes the same structure, which r²SCAN+rVV10 in our DFT code relaxed, mostly from a learned potential's proposal. Each element's binding energies are tied to one measured line, so the functionals' agreement on their size shows little, and it's their changes between members that test them. The runs have a frozen core, and on our test molecules r²SCAN's 2p shifts of Al, Si, P and S were on average 6 to 7% larger than all-electron PySCF's, by up to 0.6 eV, and some metals' were off by as large a share or more. A small shift whose initial- and final-state parts nearly cancel can be off by a larger one. A member with unlike atoms of an element gives the sort that its note names. Unless the quantity names an element, that atom can be of another element from one member to the next, as the one that binds comes first. Outside metals each face has its own zero, its vacuum level, so a change of binding energy between faces includes that of their potentials, and spectra wouldn't show it as it stands. Members can differ in their site and coverage, and their own records have the known errors."], "members": [{"member": "bare C54-TiSi₂(001)", "note": "1s of N in Hf(NEtMe)4, bonded to 2 C and Hf, and to Ti of the surface; its sort is unchecked against measurements", "r²SCAN": 398.02, "RPBE": 398.02, "PBEsol": 398.18}, {"member": "bare CoSi₂(111), ending in a Si–Co–Si trilayer", "note": "1s of N in Hf(NEtMe)4, bonded to 2 C and Hf, and to Si of the surface; its sort is unchecked against measurements", "r²SCAN": 398.85, "RPBE": 398.9, "PBEsol": 399.05}, {"member": "bare NiSi(010), in the setting Pnma, whose b is the shortest axis", "note": "1s of N in Hf(NEtMe)4, bonded to 2 C and Hf, and to Si of the surface; its own record has a doubt; its sort is unchecked against measurements", "r²SCAN": 399.44, "RPBE": 399.41, "PBEsol": 399.54}], "agreement": {"margin": 0.1, "all methods": {"on_each_member's_sign": {"agree": 3, "disagree": 0}, "on_each_pair's_order": {"agree": 3, "disagree": 0}}, "RPBE against r²SCAN": {"on_each_member's_sign": {"agree": 3, "disagree": 0}, "on_each_pair's_order": {"agree": 3, "disagree": 0}, "mean_difference": 0.00667, "mean_absolute_difference_as_percent_of_the_mean_size": 0.0, "mean_absolute_difference_in_changes_between_members_as_percent_of_their_mean_size": 5.6}, "PBEsol against r²SCAN": {"on_each_member's_sign": {"agree": 3, "disagree": 0}, "on_each_pair's_order": {"agree": 3, "disagree": 0}, "mean_difference": 0.153, "mean_absolute_difference_as_percent_of_the_mean_size": 0.0, "mean_absolute_difference_in_changes_between_members_as_percent_of_their_mean_size": 7.0}}}, {"quantity": "shift from free Hf(NEtMe)4's N bonded to 2 C and Hf, in eV", "methods_and_checks": ["Plane-wave PAW DFT in VASP 6.6.1, as the difference of total energies with and without a core hole, corrected on a surface for the hole's periodic images. Each functional takes the same structure, which r²SCAN+rVV10 in our DFT code relaxed, mostly from a learned potential's proposal. Each element's binding energies are tied to one measured line, so the functionals' agreement on their size shows little, and it's their changes between members that test them. The runs have a frozen core, and on our test molecules r²SCAN's 2p shifts of Al, Si, P and S were on average 6 to 7% larger than all-electron PySCF's, by up to 0.6 eV, and some metals' were off by as large a share or more. A small shift whose initial- and final-state parts nearly cancel can be off by a larger one. A member with unlike atoms of an element gives the sort that its note names. Unless the quantity names an element, that atom can be of another element from one member to the next, as the one that binds comes first. Outside metals each face has its own zero, its vacuum level, so a change of binding energy between faces includes that of their potentials, and spectra wouldn't show it as it stands. Members can differ in their site and coverage, and their own records have the known errors."], "members": [{"member": "bare C54-TiSi₂(001)", "note": "1s of N in Hf(NEtMe)4, bonded to 2 C and Hf, and to Ti of the surface; counted from free Hf(NEtMe)4's N bonded to 2 C and Hf; its sort is unchecked against measurements", "r²SCAN": -0.96, "RPBE": -1.0, "PBEsol": -0.91}, {"member": "bare CoSi₂(111), ending in a Si–Co–Si trilayer", "note": "1s of N in Hf(NEtMe)4, bonded to 2 C and Hf, and to Si of the surface; counted from free Hf(NEtMe)4's N bonded to 2 C and Hf; its sort is unchecked against measurements", "r²SCAN": 1.39, "RPBE": 1.26, "PBEsol": 1.31}, {"member": "bare NiSi(010), in the setting Pnma, whose b is the shortest axis", "note": "1s of N in Hf(NEtMe)4, bonded to 2 C and Hf, and to Si of the surface; counted from free Hf(NEtMe)4's N bonded to 2 C and Hf; its own record has a doubt; its sort is unchecked against measurements", "r²SCAN": 1.39, "RPBE": 1.24, "PBEsol": 1.32}], "agreement": {"margin": 0.1, "all methods": {"on_each_member's_sign": {"agree": 3, "disagree": 0}, "on_each_pair's_order": {"agree": 2, "disagree": 0, "too_close_to_tell": 1}}, "RPBE against r²SCAN": {"on_each_member's_sign": {"agree": 3, "disagree": 0}, "on_each_pair's_order": {"agree": 2, "disagree": 0, "too_close_to_tell": 1}, "mean_difference": -0.107, "mean_absolute_difference_as_percent_of_the_mean_size": 8.6, "mean_absolute_difference_in_changes_between_members_as_percent_of_their_mean_size": 4.7}, "PBEsol against r²SCAN": {"on_each_member's_sign": {"agree": 3, "disagree": 0}, "on_each_pair's_order": {"agree": 2, "disagree": 0, "too_close_to_tell": 1}, "mean_difference": -0.0333, "mean_absolute_difference_as_percent_of_the_mean_size": 5.3, "mean_absolute_difference_in_changes_between_members_as_percent_of_their_mean_size": 5.5}}}, {"quantity": "C 1s binding energy from the Fermi level, in eV", "methods_and_checks": ["Plane-wave PAW DFT in VASP 6.6.1, as the difference of total energies with and without a core hole, corrected on a surface for the hole's periodic images. Each functional takes the same structure, which r²SCAN+rVV10 in our DFT code relaxed, mostly from a learned potential's proposal. Each element's binding energies are tied to one measured line, so the functionals' agreement on their size shows little, and it's their changes between members that test them. The runs have a frozen core, and on our test molecules r²SCAN's 2p shifts of Al, Si, P and S were on average 6 to 7% larger than all-electron PySCF's, by up to 0.6 eV, and some metals' were off by as large a share or more. A small shift whose initial- and final-state parts nearly cancel can be off by a larger one. A member with unlike atoms of an element gives the sort that its note names. Unless the quantity names an element, that atom can be of another element from one member to the next, as the one that binds comes first. Outside metals each face has its own zero, its vacuum level, so a change of binding energy between faces includes that of their potentials, and spectra wouldn't show it as it stands. Members can differ in their site and coverage, and their own records have the known errors."], "members": [{"member": "bare C54-TiSi₂(001)", "note": "1s of C in Hf(NEtMe)4, bonded to 3 H and C, and to Ti of the surface; its sort is unchecked against measurements", "r²SCAN": 285.15, "RPBE": 285.12, "PBEsol": 285.11}, {"member": "bare CoSi₂(111), ending in a Si–Co–Si trilayer", "note": "1s of C in Hf(NEtMe)4, bonded to 3 H and N; its sort is unchecked against measurements", "r²SCAN": 285.39, "RPBE": 285.39, "PBEsol": 285.37}, {"member": "bare NiSi(010), in the setting Pnma, whose b is the shortest axis", "note": "1s of C in Hf(NEtMe)4, bonded to 2 H, N and C; its own record has a doubt; its sort is unchecked against measurements. With a hole in every cell the work function is under 2 eV, so the species probably draws too many electrons.", "r²SCAN": 286.41, "RPBE": 286.39, "PBEsol": 286.38}]}, {"quantity": "shift from free Hf(NEtMe)4's C bonded to 3 H and C, in eV", "methods_and_checks": ["Plane-wave PAW DFT in VASP 6.6.1, as the difference of total energies with and without a core hole, corrected on a surface for the hole's periodic images. Each functional takes the same structure, which r²SCAN+rVV10 in our DFT code relaxed, mostly from a learned potential's proposal. Each element's binding energies are tied to one measured line, so the functionals' agreement on their size shows little, and it's their changes between members that test them. The runs have a frozen core, and on our test molecules r²SCAN's 2p shifts of Al, Si, P and S were on average 6 to 7% larger than all-electron PySCF's, by up to 0.6 eV, and some metals' were off by as large a share or more. A small shift whose initial- and final-state parts nearly cancel can be off by a larger one. A member with unlike atoms of an element gives the sort that its note names. Unless the quantity names an element, that atom can be of another element from one member to the next, as the one that binds comes first. Outside metals each face has its own zero, its vacuum level, so a change of binding energy between faces includes that of their potentials, and spectra wouldn't show it as it stands. Members can differ in their site and coverage, and their own records have the known errors."], "members": [{"member": "bare C54-TiSi₂(001)", "note": "1s of C in Hf(NEtMe)4, bonded to 3 H and C, and to Ti of the surface; counted from free Hf(NEtMe)4's C bonded to 3 H and C; its sort is unchecked against measurements", "r²SCAN": -1.16, "RPBE": -1.26, "PBEsol": -1.13}, {"member": "bare CoSi₂(111), ending in a Si–Co–Si trilayer", "note": "1s of C in Hf(NEtMe)4, bonded to 3 H and C; counted from free Hf(NEtMe)4's C bonded to 3 H and C; its own record has a doubt; its sort is unchecked against measurements. With a hole in every cell the work function is under 2 eV, so the species probably draws too many electrons.", "r²SCAN": 0.59, "RPBE": 0.44, "PBEsol": 0.49}, {"member": "bare NiSi(010), in the setting Pnma, whose b is the shortest axis", "note": "1s of C in Hf(NEtMe)4, bonded to 3 H and C; counted from free Hf(NEtMe)4's C bonded to 3 H and C; its own record has a doubt; its sort is unchecked against measurements", "r²SCAN": 0.68, "RPBE": 0.45, "PBEsol": 0.61}], "agreement": {"margin": 0.1, "all methods": {"on_each_member's_sign": {"agree": 3, "disagree": 0}, "on_each_pair's_order": {"agree": 2, "disagree": 0, "too_close_to_tell": 1}}, "RPBE against r²SCAN": {"on_each_member's_sign": {"agree": 3, "disagree": 0}, "on_each_pair's_order": {"agree": 2, "disagree": 0, "too_close_to_tell": 1}, "mean_difference": -0.16, "mean_absolute_difference_as_percent_of_the_mean_size": 19.8, "mean_absolute_difference_in_changes_between_members_as_percent_of_their_mean_size": 7.1}, "PBEsol against r²SCAN": {"on_each_member's_sign": {"agree": 3, "disagree": 0}, "on_each_pair's_order": {"agree": 2, "disagree": 0, "too_close_to_tell": 1}, "mean_difference": -0.0467, "mean_absolute_difference_as_percent_of_the_mean_size": 8.2, "mean_absolute_difference_in_changes_between_members_as_percent_of_their_mean_size": 7.1}}}, {"quantity": "shift from free Hf(NEtMe)4's C bonded to 2 H, N and C, in eV", "methods_and_checks": ["Plane-wave PAW DFT in VASP 6.6.1, as the difference of total energies with and without a core hole, corrected on a surface for the hole's periodic images. Each functional takes the same structure, which r²SCAN+rVV10 in our DFT code relaxed, mostly from a learned potential's proposal. Each element's binding energies are tied to one measured line, so the functionals' agreement on their size shows little, and it's their changes between members that test them. The runs have a frozen core, and on our test molecules r²SCAN's 2p shifts of Al, Si, P and S were on average 6 to 7% larger than all-electron PySCF's, by up to 0.6 eV, and some metals' were off by as large a share or more. A small shift whose initial- and final-state parts nearly cancel can be off by a larger one. A member with unlike atoms of an element gives the sort that its note names. Unless the quantity names an element, that atom can be of another element from one member to the next, as the one that binds comes first. Outside metals each face has its own zero, its vacuum level, so a change of binding energy between faces includes that of their potentials, and spectra wouldn't show it as it stands. Members can differ in their site and coverage, and their own records have the known errors."], "members": [{"member": "bare C54-TiSi₂(001)", "note": "1s of C in Hf(NEtMe)4, bonded to 2 H, N and C; counted from free Hf(NEtMe)4's C bonded to 2 H, N and C; its sort is unchecked against measurements", "r²SCAN": -1.54, "RPBE": -1.59, "PBEsol": -1.5}, {"member": "bare CoSi₂(111), ending in a Si–Co–Si trilayer", "note": "1s of C in Hf(NEtMe)4, bonded to 2 H, N and C; counted from free Hf(NEtMe)4's C bonded to 2 H, N and C; its own record has a doubt; its sort is unchecked against measurements. With a hole in every cell the work function is under 2 eV, so the species probably draws too many electrons.", "r²SCAN": 0.73, "RPBE": 0.64, "PBEsol": 0.69}, {"member": "bare NiSi(010), in the setting Pnma, whose b is the shortest axis", "note": "1s of C in Hf(NEtMe)4, bonded to 2 H, N and C; counted from free Hf(NEtMe)4's C bonded to 2 H, N and C; its own record has a doubt; its sort is unchecked against measurements. With a hole in every cell the work function is under 2 eV, so the species probably draws too many electrons.", "r²SCAN": 0.31, "RPBE": 0.19, "PBEsol": 0.28}], "agreement": {"margin": 0.1, "all methods": {"on_each_member's_sign": {"agree": 3, "disagree": 0}, "on_each_pair's_order": {"agree": 3, "disagree": 0}}, "RPBE against r²SCAN": {"on_each_member's_sign": {"agree": 3, "disagree": 0}, "on_each_pair's_order": {"agree": 3, "disagree": 0}, "mean_difference": -0.0867, "mean_absolute_difference_as_percent_of_the_mean_size": 10.1, "mean_absolute_difference_in_changes_between_members_as_percent_of_their_mean_size": 3.1}, "PBEsol against r²SCAN": {"on_each_member's_sign": {"agree": 3, "disagree": 0}, "on_each_pair's_order": {"agree": 3, "disagree": 0}, "mean_difference": -0.01, "mean_absolute_difference_as_percent_of_the_mean_size": 4.3, "mean_absolute_difference_in_changes_between_members_as_percent_of_their_mean_size": 3.5}}}, {"quantity": "shift from free Hf(NEtMe)4's C bonded to 3 H and N, in eV", "methods_and_checks": ["Plane-wave PAW DFT in VASP 6.6.1, as the difference of total energies with and without a core hole, corrected on a surface for the hole's periodic images. Each functional takes the same structure, which r²SCAN+rVV10 in our DFT code relaxed, mostly from a learned potential's proposal. Each element's binding energies are tied to one measured line, so the functionals' agreement on their size shows little, and it's their changes between members that test them. The runs have a frozen core, and on our test molecules r²SCAN's 2p shifts of Al, Si, P and S were on average 6 to 7% larger than all-electron PySCF's, by up to 0.6 eV, and some metals' were off by as large a share or more. A small shift whose initial- and final-state parts nearly cancel can be off by a larger one. A member with unlike atoms of an element gives the sort that its note names. Unless the quantity names an element, that atom can be of another element from one member to the next, as the one that binds comes first. Outside metals each face has its own zero, its vacuum level, so a change of binding energy between faces includes that of their potentials, and spectra wouldn't show it as it stands. Members can differ in their site and coverage, and their own records have the known errors."], "members": [{"member": "bare C54-TiSi₂(001)", "note": "1s of C in Hf(NEtMe)4, bonded to 3 H and N; the mean of 2 at -1.79 and 2 at -0.77 in r²SCAN; counted from free Hf(NEtMe)4's C bonded to 3 H and N (the mean of 4 such atoms, at 290.79 eV in r²SCAN, which lie from 290.73 to 290.92); its own record has a doubt; its sort is unchecked against measurements. With a hole in every cell the work function is under 2 eV, so the species probably draws too many electrons.", "r²SCAN": -1.28, "RPBE": -1.31, "PBEsol": -1.22}, {"member": "bare CoSi₂(111), ending in a Si–Co–Si trilayer", "note": "1s of C in Hf(NEtMe)4, bonded to 3 H and N; counted from free Hf(NEtMe)4's C bonded to 3 H and N (the mean of 4 such atoms, at 290.79 eV in r²SCAN, which lie from 290.73 to 290.92); its sort is unchecked against measurements", "r²SCAN": -0.11, "RPBE": -0.25, "PBEsol": -0.19}, {"member": "bare NiSi(010), in the setting Pnma, whose b is the shortest axis", "note": "1s of C in Hf(NEtMe)4, bonded to 3 H and N; counted from free Hf(NEtMe)4's C bonded to 3 H and N (the mean of 4 such atoms, at 290.79 eV in r²SCAN, which lie from 290.73 to 290.92); its own record has a doubt; its sort is unchecked against measurements", "r²SCAN": 0.29, "RPBE": 0.16, "PBEsol": 0.25}], "agreement": {"margin": 0.1, "all methods": {"on_each_member's_sign": {"agree": 3, "disagree": 0}, "on_each_pair's_order": {"agree": 3, "disagree": 0}}, "RPBE against r²SCAN": {"on_each_member's_sign": {"agree": 3, "disagree": 0}, "on_each_pair's_order": {"agree": 3, "disagree": 0}, "mean_difference": -0.1, "mean_absolute_difference_as_percent_of_the_mean_size": 17.9, "mean_absolute_difference_in_changes_between_members_as_percent_of_their_mean_size": 7.0}, "PBEsol against r²SCAN": {"on_each_member's_sign": {"agree": 3, "disagree": 0}, "on_each_pair's_order": {"agree": 3, "disagree": 0}, "mean_difference": -0.02, "mean_absolute_difference_as_percent_of_the_mean_size": 10.7, "mean_absolute_difference_in_changes_between_members_as_percent_of_their_mean_size": 8.9}}}, {"quantity": "shift from the substrate's own line, of a surface atom that the species has changed, in eV", "methods_and_checks": ["Plane-wave PAW DFT in VASP 6.6.1, as the difference of total energies with and without a core hole, corrected on a surface for the hole's periodic images. Each functional takes the same structure, which r²SCAN+rVV10 in our DFT code relaxed, mostly from a learned potential's proposal. Each element's binding energies are tied to one measured line, so the functionals' agreement on their size shows little, and it's their changes between members that test them. The runs have a frozen core, and on our test molecules r²SCAN's 2p shifts of Al, Si, P and S were on average 6 to 7% larger than all-electron PySCF's, by up to 0.6 eV, and some metals' were off by as large a share or more. A small shift whose initial- and final-state parts nearly cancel can be off by a larger one. A member with unlike atoms of an element gives the sort that its note names. Unless the quantity names an element, that atom can be of another element from one member to the next, as the one that binds comes first. Outside metals each face has its own zero, its vacuum level, so a change of binding energy between faces includes that of their potentials, and spectra wouldn't show it as it stands. Members can differ in their site and coverage, and their own records have the known errors."], "members": [{"member": "bare C54-TiSi₂(001)", "note": "2p3/2 of surface Ti bonded to 7 Si, and to N of the species; its sort is unchecked against measurements", "r²SCAN": 0.72, "RPBE": 0.66, "PBEsol": 0.66}, {"member": "bare CoSi₂(111), ending in a Si–Co–Si trilayer", "note": "2p3/2 of surface Co bonded to 7 Si, and to Hf of the species; its sort is unchecked against measurements", "r²SCAN": -0.17, "RPBE": -0.17, "PBEsol": -0.16}, {"member": "bare NiSi(010), in the setting Pnma, whose b is the shortest axis", "note": "2p3/2 of surface Ni bonded to 4 Si, and to N of the species; its own record has a doubt; its sort is unchecked against measurements", "r²SCAN": -0.64, "RPBE": -0.62, "PBEsol": -0.6}], "agreement": {"margin": 0.1, "all methods": {"on_each_member's_sign": {"agree": 3, "disagree": 0}, "on_each_pair's_order": {"agree": 3, "disagree": 0}}, "RPBE against r²SCAN": {"on_each_member's_sign": {"agree": 3, "disagree": 0}, "on_each_pair's_order": {"agree": 3, "disagree": 0}, "mean_difference": -0.0133, "mean_absolute_difference_as_percent_of_the_mean_size": 5.2, "mean_absolute_difference_in_changes_between_members_as_percent_of_their_mean_size": 5.9}, "PBEsol against r²SCAN": {"on_each_member's_sign": {"agree": 3, "disagree": 0}, "on_each_pair's_order": {"agree": 3, "disagree": 0}, "mean_difference": -0.00333, "mean_absolute_difference_as_percent_of_the_mean_size": 7.2, "mean_absolute_difference_in_changes_between_members_as_percent_of_their_mean_size": 7.4}}}]}